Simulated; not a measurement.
{"formula": "SrTaO2N", "space_group": "C222_1", "property": "spin–orbit splittings at the band edges", "method": {"name": "r²SCAN with spin–orbit coupling", "program": "dft", "known_error": "In our tests on 11 semiconductors with no atom heavier than tellurium, r²SCAN's split-off energies were typically 5% under the measured ones (in Carrier and Wei, arXiv:cond-mat/0403409), while its gaps are usually too narrow, and its spin splittings have had only one test against measurement (Sakano et al., arXiv:1205.3005)."}, "notes": ["The bands, and so the gap, were made self-consistent with spin–orbit coupling, with no atom moved.", "Coordinates of k are in the reciprocal axes of the conventional cell.", "The remaining notes are on the crystal's structure and ground state.", "The gap in r²SCAN is typically 20 to 30% too narrow, by our tests.", "With spin–orbit coupling a gap in r²SCAN is usually too narrow, so it needn't be nearer the real one than the gap without."], "caution": "Some of these results are doubtful; see the notes after them.", "values": {"r²SCAN_gap_without_the_coupling_eV": 1.44, "r²SCAN_gap_with_the_coupling_eV": 1.34, "valence_top_at": "zone-boundary point k = (0, 1, 0)", "conduction_bottom_at": "Γ", "valence_spin_splitting_meV": 0, "valence_spin_splitting_coefficient_α_eV_Å": "under 0.05", "conduction_spin_splitting_meV": 0, "conduction_spin_splitting_coefficient_α_eV_Å": "under 0.05"}, "measured": ["Measured on SrTaO2N (tetragonal perovskite, I4/mcm): band gap 2.1 eV (powder, diffuse reflectance).", "Measured on SrTaO2N (alloy, I4/mcm): band gap 2.16 eV (diffuse reflectance).", "Measured on SrTaO2N (perovskite, I4/mcm): optical gap 2.1 eV (powder, 298 K, diffuse reflectance onset)."], "structure": {"cell": {"a": 7.966, "b": 8.061, "c": 8.138}, "sites": [["Sr", "8c", 0.2427, 0.0011, 0.2494], ["Ta", "8c", 0.0008, 0.2586, 0.9912], ["O", "4a", 0.9606, 0, 0], ["O", "4b", 0, 0.2375, 0.25], ["O", "8c", 0.249, 0.2124, 0.9997], ["N", "4a", 0.5342, 0, 0], ["N", "4b", 0, 0.7558, 0.25]], "relaxed_in": "r²SCAN", "starting_structure": "a calculated one from the Open Quantum Materials Database"}, "ground_state": {"method": "r²SCAN", "program": "dft", "energy_above_hull_meV_per_atom": 0, "magnetic_order": "none"}, "notes_on_the_results": {"notes": ["Without the coupling, the conduction edge at Γ has three levels within 225 meV. With it, the second pair of levels there lies 112 meV higher than the first, and the third 354 meV higher. The closest fit to one threefold level has a split-off energy of 229 meV, with the reverse of the coupling's sign in p orbitals. That doesn't count as a value, since without the coupling another level lies only 36 meV beyond them, and may be among those pairs.", "Without the coupling, the valence edge isn't a threefold level that lies clear of the other bands, so it gets no split-off energy.", "Spins at the valence edge: the band's two branches lie within 1 meV of each other. Near the zone-boundary point k = (0, 1, 0) they have no splitting that is linear in k, or one with a coefficient under 0.05 eV Å. The fit gives about 0.022, which is too small to be resolved here.", "Spins at the conduction edge: the band's two branches lie within 1 meV of each other. Near Γ they have no splitting that is linear in k, or one with a coefficient under 0.05 eV Å. The fit gives about 0.033, which is too small to be resolved here."]}, "run_times": {"this_property": ["r²SCAN+SOC single point with band energies (20 atoms, 32 k-points, with a search for the band edges over many further k-points): 54 s on 16 vCPUs (AMD EPYC)."]}}